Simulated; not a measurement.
{"formula": "Cu2CdGeSe2S2", "space_group": "C2", "property": "second-order optical susceptibility", "method": {"name": "r²SCAN perturbation theory to third order, for the electrons at low frequency with the ions held", "program": "The DFT code, with our own scripts for the figures over directions", "known_error": "The error of these figures isn't known, since our tests against measurement counted no such run."}, "notes": ["The response has local fields but no excitons, and keeps r²SCAN's own gap, which is about 0.4 eV on its k-mesh, though a mesh can miss the band edges.", "Copper's filled 3d levels lie too high in r²SCAN, which often makes the gap far too narrow, so the electrons' response may be several times too large.", "The remaining notes are on the crystal's structure and ground state.", "r²SCAN puts Cu's and Ag's filled d levels too high, so such a compound's gap is typically 0.6 to 1.1 eV too narrow, and can close."], "caution": "Some of these results are doubtful; see the notes after them.", "structure": {"cell": {"a": 12.092, "b": 5.626, "c": 5.64, "beta": 117.02}, "sites": [["Cu", "4c", 0.2505, 0, 0.2798], ["Cd", "2a", 0, 0.4955, 0], ["Ge", "2b", 0, 0.015, 0.5], ["Se", "4c", 0.1381, 0.7775, 0.8663], ["S", "4c", 0.1313, 0.2344, 0.4021]], "relaxed_in": "r²SCAN", "starting_structure": "a calculated one from the Open Quantum Materials Database"}, "values": {"powder_d_pm_per_V": null, "largest_d_with_pump_and_harmonic_polarised_alike_pm_per_V": null}, "ground_state": {"method": "r²SCAN", "program": "dft", "energy_above_hull_meV_per_atom": 12, "magnetic_order": "none"}, "notes_on_the_results": {"notes": ["This run failed a check, so its figures are only in these notes, as calculated, and aren't given as values. In r²SCAN the least direct gap is only 0.44 eV, under our limit of 0.7 eV, below which a response of third order depends strongly on the gap, and may not be converged.", "d = χ⁽²⁾/2 in pm/V, with x along a, y along b and z normal to both: d₂₃ = −123, d₁₆ = +98.8, d₁₄ = −84.5, d₂₂ = −31.3, and symmetry gives the rest.", "Kurtz and Perry's root mean square over orientations, as for a powder, is 120 pm/V. With the pump and its harmonic polarised alike, d reaches 181 pm/V, at θ = 41° from z and φ = 67° from x.", "The electrons' refractive index at low frequency is 3.051 for light polarised at θ = 38° from z and φ = 180° from x; 3.069 along b; 3.222 at θ = 52° from z and φ = 0° from x (x lies along a, and z is normal to a and b). Miller's ratio, the powder's d over the cube of the mean susceptibility of 8.70, is 0.181 pm/V. The run bounds its own numerical error at 0.38 pm/V in an entry of d."]}, "run_times": {"this_property": ["r²SCAN DFPT Raman tensors and χ⁽²⁾ with their ground state (8 atoms, 4×4×4 k-mesh, 8×8×8 k-mesh for the density and further k-points of its own for the field's response): 11 min on 16 vCPUs (AMD EPYC)."]}}